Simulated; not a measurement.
{"formula": "Sr3Pd3In", "space_group": "Cmcm", "property": "plasma frequency and Fermi velocity", "method": {"name": "r²SCAN", "program": "The DFT code and BoltzTraP2 26.3.1", "known_error": "In our tests on 28 metals, its plasma frequencies missed the measured ones by 13% in the median and were mostly too high, most of all in the magnets Fe and FeSn, at 1.7 and 2.6 times the measured."}, "notes": ["BoltzTraP2 interpolated the bands from 1877 irreducible k-points. The sums over the Fermi surface are at 300 K, without spin–orbit coupling. The plasma frequency is Drude's, unscreened. All electrons are taken to have one mean free path λ, which isn't calculated. Correlations that make electrons heavier are left out."], "values": {"plasma_frequency_eV": 2.77, "rms_fermi_velocity_1e5_m_per_s": 3.89, "resistivity_times_mean_free_path_1e-16_ohm_m2": 27.6, "lowest_plasma_frequency_eV": 1.9, "highest_plasma_frequency_eV": 3.55, "resistivity_times_mean_free_path_along_best_axis_1e-16_ohm_m2": 19.6, "resistivity_times_mean_free_path_along_worst_axis_1e-16_ohm_m2": 47.3}, "structure": {"cell": {"a": 4.492, "b": 11.33, "c": 14.557}, "sites": [["Sr", "4c", 0, 0.0105, 0.25], ["Sr", "8f", 0, 0.2887, 0.1058], ["Pd", "4c", 0, 0.7074, 0.25], ["Pd", "8f", 0, 0.4234, 0.5887], ["In", "4a", 0, 0, 0]], "relaxed_in": "r²SCAN", "starting_structure": "a calculated one from the Alexandria database"}, "ground_state": {"method": "r²SCAN", "program": "dft", "energy_above_hull_meV_per_atom": 26, "magnetic_order": "none"}, "notes_on_the_results": {"notes": ["The plasma frequency is 3.55 eV along a, 2.62 along c and 1.90 along b, with a root mean square of 2.77. On their own k-mesh, these sums have 0.51 states per eV and atom at the Fermi level.", "The resistivity times λ is 19.6 × 10⁻¹⁶ Ω m² along a, 27.6 along c and 47.3 along b, with a harmonic mean of 27.6."]}, "run_times": {"this_property": ["r²SCAN single point with band energies, 10 runs (14 atoms, 180 k-points): from 20 s (bands at 50 k-points) to 73 s (bands at 320 k-points) on 16 vCPUs (AMD EPYC), summing to 8.4 min.", "BoltzTraP2, band interpolation and Boltzmann transport, 5 runs (14 atoms, 9 bands): from 3 s (50 irreducible k-points) to 22 s (1,877 irreducible k-points) on 4 vCPUs (AMD EPYC), summing to 43 s.", "Together these used 2.3 vCPU-hours."]}}